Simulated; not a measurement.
{"material": "amorphous SiO₂/largely crystalline HfO₂ with an oxide layer of 50% Bi and 50% Sn, at 3.6×10¹⁴ cations/cm²", "family": "thinner and thicker dipole layers between amorphous silica and largely crystalline hafnia", "design": {"dopant": "Bi", "codopant": "Sn", "share": 50, "cations": 4}, "added_cations_1e14_per_cm2": {"Bi": 1.81, "Sn": 1.81}, "method": "Learned potentials made this structure. NEP89 quenched the two films, and PET-MAD relaxed them, and then, with every mass set to 25 u, melted the middle of the stack at 5000 K, held it at 3200 K for 4.5 ps, cooled it to 1400 K in 9 ps and then to 100 K, and relaxed it. r²SCAN at 500 eV (PAW, Γ point, dipole correction) then relaxed it for up to 12 steps, towards 0.12 eV/Å. Atoms tagged 0 stayed where the potentials put them, and those tagged 2 moved as one body. The undoped stacks' and crystalline oxides' values were calculated beforehand in the DFT code, with the same PAW files. A threshold shift is the vacuum step of a blank, which is the same stack with a layer of HfO₂, less this stack's. The blank's layer has as many cations as this one. What HSE06 adds to the blank is taken from a blank with eight. No cell was tested for whether bonds still join the silica to the hafnia.", "check_against_measurements": "At this dose the method failed its check. With La, Al and Y, mean shifts from the blank were 0.165 V off, where predicting no shift gives 0.166, though the three came out in the measured order. From the stack with no layer, which wasn't the check's zero, they were 0.05 V off. The measured values were interpolated or scaled from other doses, and the other elements and quantities are unchecked at this one. No measured shift was compared for Bi. No measured shift was compared for Sn.", "limits": "There is no silicon channel, gate metal or fixed charge, and the layer was put at the interface by hand. The potentials have no explicit long-range electrostatics. PET-MAD's energies favour large dipoles more than r²SCAN's do, so it probably exaggerates differences between layers. The slab's free faces can set its gap. The melt's height is fixed by an assumed volume for each oxide, which the added thickness mostly repeats.", "note": "This is one small glass. Its step scatters from glass to glass by 0.6 to 1.2 V, depending on the layer, so only the mean of many is a prediction. A state's shares are as the DFT code divides it among the atoms, and another division would give other shares.", "zero_of_the_shifts": "The blank only adds HfO₂ to HfO₂, which should shift nothing, yet its vacuum step lies 0.21 ± 0.05 V from that of the stack with no layer, for an unknown cause. So the zero of these shifts is unsure by about that much, and those from the blank were mostly more negative than the measured ones. This layer's mean shift is negative from the blank and positive from the stack with no layer, so the calculation doesn't show which way it moves a threshold.", "threshold_shift_of_all_cells_V": {"mean": -0.192, "standard_error": 0.061, "cells": 123, "mean_from_the_stack_with_no_layer": 0.01}, "r2SCAN": {"vacuum_step_hafnia_less_silica_eV": -0.652, "slab_gap_eV": 3.692, "highest_filled_state_shares": {"O": 0.95, "Si": 0.0, "Hf": 0.05, "Bi": 0.0, "Sn": 0.0}, "lowest_empty_state_shares": {"O": 0.46, "Si": 0.04, "Hf": 0.04, "Bi": 0.45, "Sn": 0.01}, "threshold_shift_V": -0.69, "largest_force_left_eV_per_angstrom": 0.11, "dopants": {"Bi": {"effective_coordination_number": 3.94, "oxygen_bond_angstrom": 2.244, "share_of_its_oxygens_on_Si": 0.5, "share_of_its_oxygens_on_Hf": 0.75}, "Sn": {"effective_coordination_number": 5.12, "oxygen_bond_angstrom": 2.038, "share_of_its_oxygens_on_Si": 0.27, "share_of_its_oxygens_on_Hf": 0.73}}, "Si_O_Si_bridges": 42, "oxygens_on_one_Si": 12, "O_O_bonds": 0}, "structure_from_the_learned_potentials": {"cell_angstrom": [10.5, 10.5, 28.0], "elements": "O O O O O Si Si O Si Si Si O Si Si O O O Si O Si Si O O Si Si Si O O O O O Si O O O O O O O O Si O O O Si O O O O O O O O Si O O O Si Si O Si Si Si O Si O Si O O O O O Hf O O O Hf O Hf O O O O O O O Hf O O O Hf Hf O O O O Hf O O O O O O Hf Hf O Hf O Hf O O Hf O O Hf Hf O O Hf O Hf O Hf O Hf O Hf O O Hf O Hf O O Hf O O O O O O O Hf Hf O O Bi Sn O O O Sn O Bi O", "tags": "10101100000011110010110100110001001100111010000101011100101101001011011021122222121211221221222121211111111222211122211221121112221212122121121111111111111", "positions_angstrom": [[10.125, 7.134, 10.768], [6.463, 9.793, 5.388], [8.28, 5.821, 12.36], [7.145, 3.904, 5.769], [5.726, 4.988, 12.462], [9.328, 0.714, 9.126], [5.062, 9.721, 6.226], [4.737, 3.018, 6.312], [2.286, 0.317, 6.306], [1.471, 7.931, 7.575], [6.609, 5.971, 8.661], [3.157, 4.156, 8.042], [1.841, 4.87, 12.32], [9.621, 5.754, 11.436], [1.339, 8.15, 9.193], [2.418, 3.544, 13.036], [5.326, 6.929, 8.287], [5.747, 4.28, 6.504], [10.414, 7.641, 13.506], [3.699, 2.698, 7.502], [0.285, 8.6, 10.334], [4.889, 2.83, 11.232], [3.79, 0.089, 5.67], [5.696, 3.351, 12.534], [8.681, 3.822, 6.337], [6.807, 9.943, 8.655], [9.877, 9.798, 9.679], [6.056, 9.949, 12.615], [4.597, 8.189, 6.116], [6.177, 4.528, 8.055], [0.676, 4.201, 8.681], [3.952, 1.954, 10.247], [8.748, 3.639, 7.957], [8.982, 10.395, 5.449], [0.132, 4.76, 12.346], [6.768, 5.962, 10.241], [1.889, 9.407, 7.017], [8.011, 6.479, 7.94], [9.797, 2.119, 9.867], [7.691, 0.731, 9.146], [2.147, 4.106, 9.37], [4.516, 2.015, 8.721], [5.031, 2.973, 13.976], [9.978, 0.842, 7.665], [9.97, 1.032, 6.049], [5.452, 10.163, 7.765], [8.366, 7.775, 5.626], [2.447, 2.656, 10.077], [2.732, 6.909, 7.322], [0.86, 9.363, 11.683], [0.962, 0.732, 5.442], [2.373, 8.514, 14.399], [3.581, 0.556, 10.957], [1.356, 7.247, 14.145], [9.45, 2.54, 5.69], [2.49, 1.681, 7.179], [6.301, 7.579, 12.22], [7.912, 9.303, 5.967], [6.824, 9.059, 11.55], [6.439, 9.103, 9.982], [9.066, 6.73, 6.681], [6.743, 6.05, 11.846], [4.341, 6.862, 6.977], [4.889, 5.607, 6.072], [3.048, 9.794, 15.175], [9.337, 5.275, 5.999], [9.744, 3.626, 9.2], [3.761, 4.446, 16.412], [0.046, 7.358, 7.011], [2.206, 5.072, 10.7], [9.202, 4.661, 10.301], [7.828, 9.237, 7.601], [9.554, 9.576, 21.072], [8.482, 2.671, 14.911], [1.225, 2.884, 15.496], [0.167, 0.826, 20.792], [6.886, 7.826, 22.163], [5.734, 2.576, 22.602], [4.295, 2.574, 21.083], [2.926, 9.568, 22.545], [4.161, 7.392, 16.742], [0.482, 6.076, 22.608], [8.004, 9.421, 14.617], [5.735, 6.079, 22.602], [2.762, 0.696, 14.242], [6.792, 6.277, 18.028], [6.886, 4.327, 22.168], [2.925, 6.071, 22.556], [4.062, 9.637, 18.962], [0.168, 4.324, 20.796], [9.552, 2.576, 21.075], [3.188, 7.892, 18.335], [2.889, 0.824, 20.597], [5.415, 4.324, 20.786], [2.926, 2.567, 22.561], [1.332, 7.446, 18.123], [9.553, 6.076, 21.071], [4.67, 9.627, 15.088], [0.483, 2.574, 22.612], [9.559, 0.969, 16.995], [4.044, 1.728, 16.418], [2.622, 9.904, 16.75], [6.171, 6.85, 14.91], [3.134, 2.889, 15.042], [7.913, 4.35, 18.283], [1.701, 2.011, 18.178], [9.258, 9.622, 16.181], [5.416, 7.822, 20.777], [4.297, 6.072, 21.082], [2.892, 7.812, 20.596], [8.173, 2.58, 22.54], [3.082, 4.213, 18.42], [2.163, 6.249, 13.087], [3.925, 5.978, 18.929], [1.634, 7.822, 22.182], [1.633, 4.321, 22.188], [8.142, 4.326, 20.583], [1.205, 4.536, 17.916], [9.041, 2.826, 13.143], [8.142, 0.83, 20.583], [6.883, 0.827, 22.166], [9.236, 6.118, 18.924], [0.161, 2.771, 17.158], [8.174, 9.577, 22.533], [0.17, 6.174, 17.222], [7.43, 9.695, 17.46], [8.055, 7.862, 18.477], [2.89, 4.314, 20.604], [0.484, 9.574, 22.609], [4.299, 9.572, 21.074], [7.242, 2.856, 12.414], [1.635, 0.822, 22.184], [9.344, 4.418, 16.943], [0.17, 7.827, 20.788], [6.138, 8.703, 14.267], [5.735, 9.576, 22.596], [8.174, 6.08, 22.535], [9.261, 7.724, 16.848], [8.144, 7.824, 20.58], [4.186, 2.608, 18.962], [7.044, 2.34, 18.015], [5.413, 0.826, 20.781], [8.263, 0.821, 18.541], [3.308, 0.894, 18.133], [9.362, 2.658, 18.956], [9.315, 9.517, 19.021], [6.462, 2.264, 15.857], [9.721, 9.513, 13.147], [1.044, 6.387, 15.473], [0.112, 10.002, 14.851], [8.418, 9.065, 11.737], [5.387, 5.907, 16.461], [6.551, 4.266, 16.552], [1.895, 0.886, 12.234], [9.75, 1.078, 12.722]]}, "structure_after_r2SCAN": {"cell_angstrom": [10.5, 10.5, 28.0], "elements": "O O O O O Si Si O Si Si Si O Si Si O O O Si O Si Si O O Si Si Si O O O O O Si O O O O O O O O Si O O O Si O O O O O O O O Si O O O Si Si O Si Si Si O Si O Si O O O O O Hf O O O Hf O Hf O O O O O O O Hf O O O Hf Hf O O O O Hf O O O O O O Hf Hf O Hf O Hf O O Hf O O Hf Hf O O Hf O Hf O Hf O Hf O Hf O O Hf O Hf O O Hf O O O O O O O Hf Hf O O Bi Sn O O O Sn O Bi O", "tags": "10101100000011110010110100110001001100111010000101011100101101001011011021122222121211221221222121211111111222211122211221121112221212122121121111111111111", "positions_angstrom": [[10.115, 7.165, 10.719], [6.463, 9.793, 5.388], [8.29, 5.871, 12.345], [7.145, 3.904, 5.769], [5.722, 5.051, 12.448], [9.324, 0.73, 9.126], [5.062, 9.721, 6.226], [4.737, 3.018, 6.312], [2.286, 0.317, 6.306], [1.471, 7.931, 7.575], [6.609, 5.971, 8.661], [3.157, 4.156, 8.042], [1.862, 4.967, 12.246], [9.623, 5.798, 11.416], [1.354, 8.164, 9.184], [2.467, 3.658, 12.953], [5.326, 6.929, 8.287], [5.747, 4.28, 6.504], [10.414, 7.698, 13.409], [3.699, 2.698, 7.502], [0.292, 8.625, 10.311], [4.887, 2.92, 11.163], [3.79, 0.089, 5.67], [5.708, 3.413, 12.464], [8.681, 3.822, 6.337], [6.807, 9.943, 8.655], [9.885, 9.816, 9.652], [6.082, 10.022, 12.575], [4.597, 8.189, 6.116], [6.177, 4.528, 8.055], [0.676, 4.201, 8.681], [3.952, 1.984, 10.243], [8.748, 3.639, 7.957], [8.982, 10.395, 5.449], [0.162, 4.826, 12.305], [6.781, 5.993, 10.237], [1.889, 9.407, 7.017], [8.011, 6.479, 7.94], [9.797, 2.134, 9.863], [7.687, 0.737, 9.139], [2.148, 4.12, 9.354], [4.516, 2.015, 8.721], [5.02, 3.003, 13.88], [9.978, 0.842, 7.665], [9.97, 1.032, 6.049], [5.452, 10.163, 7.765], [8.366, 7.775, 5.626], [2.438, 2.674, 10.068], [2.732, 6.909, 7.322], [0.876, 9.406, 11.64], [0.962, 0.732, 5.442], [2.392, 8.603, 14.267], [3.6, 0.598, 10.969], [1.374, 7.338, 14.028], [9.45, 2.54, 5.69], [2.49, 1.681, 7.179], [6.312, 7.633, 12.212], [7.912, 9.303, 5.967], [6.825, 9.094, 11.526], [6.418, 9.104, 9.965], [9.066, 6.73, 6.681], [6.752, 6.106, 11.843], [4.341, 6.862, 6.977], [4.889, 5.607, 6.072], [3.041, 9.88, 15.064], [9.337, 5.275, 5.999], [9.741, 3.641, 9.202], [3.699, 4.528, 16.253], [0.046, 7.358, 7.011], [2.228, 5.132, 10.63], [9.202, 4.683, 10.297], [7.828, 9.237, 7.601], [9.52, 9.681, 20.882], [8.476, 2.734, 14.811], [1.18, 2.962, 15.319], [0.133, 0.931, 20.602], [6.852, 7.931, 21.973], [5.7, 2.681, 22.412], [4.261, 2.679, 20.892], [2.892, 9.673, 22.354], [4.088, 7.467, 16.565], [0.448, 6.182, 22.418], [8.055, 9.523, 14.549], [5.701, 6.184, 22.412], [2.751, 0.774, 14.142], [6.732, 6.355, 17.894], [6.852, 4.432, 21.978], [2.891, 6.176, 22.366], [4.045, 9.734, 18.782], [0.134, 4.43, 20.605], [9.517, 2.682, 20.884], [3.128, 8.003, 18.159], [2.855, 0.93, 20.407], [5.381, 4.429, 20.596], [2.892, 2.672, 22.371], [1.263, 7.594, 17.941], [9.519, 6.182, 20.881], [4.668, 9.744, 15.023], [0.448, 2.679, 22.422], [9.558, 1.084, 16.852], [4.062, 1.818, 16.286], [2.578, 10.003, 16.626], [6.186, 6.962, 14.856], [3.104, 2.977, 14.912], [7.876, 4.449, 18.116], [1.7, 2.176, 17.999], [9.33, 9.708, 16.122], [5.382, 7.928, 20.586], [4.263, 6.177, 20.891], [2.858, 7.917, 20.406], [8.139, 2.685, 22.35], [3.013, 4.298, 18.262], [2.187, 6.372, 12.95], [3.868, 6.075, 18.736], [1.6, 7.927, 21.991], [1.599, 4.426, 21.998], [8.108, 4.431, 20.393], [1.139, 4.651, 17.757], [9.046, 2.872, 13.062], [8.108, 0.935, 20.393], [6.849, 0.932, 21.975], [9.19, 6.221, 18.748], [0.121, 2.901, 16.99], [8.139, 9.682, 22.342], [0.128, 6.282, 17.056], [7.393, 9.794, 17.277], [7.994, 7.942, 18.3], [2.856, 4.419, 20.414], [0.449, 9.679, 22.419], [4.265, 9.678, 20.884], [7.25, 2.929, 12.318], [1.601, 0.927, 21.993], [9.287, 4.53, 16.762], [0.136, 7.932, 20.597], [6.164, 8.825, 14.25], [5.701, 9.681, 22.405], [8.14, 6.185, 22.345], [9.196, 7.776, 16.672], [8.11, 7.929, 20.39], [4.164, 2.718, 18.784], [6.98, 2.425, 17.879], [5.379, 0.931, 20.59], [8.224, 0.929, 18.367], [3.279, 1.004, 18.006], [9.32, 2.771, 18.77], [9.297, 9.613, 18.801], [6.391, 2.312, 15.738], [9.695, 9.562, 13.102], [1.077, 6.457, 15.34], [0.16, 10.049, 14.767], [8.418, 9.101, 11.674], [5.327, 5.984, 16.34], [6.484, 4.336, 16.409], [1.86, 0.916, 12.166], [9.711, 1.102, 12.656]]}, "run_times": ["melt and quench of 2 cells with the learned potential PET-MAD, 64 runs (155 atoms): 1,879 to 5,284 s each on 4 vCPUs (AMD EPYC, Intel Xeon).", "r²SCAN relaxation, 128 runs (155 atoms): 81 to 1,087 s each on 16 vCPUs (AMD EPYC, Intel Xeon).", "HSE06 single point, 4 runs (155 atoms): 502 to 830 s each on 16 vCPUs (AMD EPYC, Intel Xeon)."]}